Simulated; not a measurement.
{"formula": "Ca4HfN4", "space_group": "P-1", "property": "dielectric response", "method": {"name": "r²SCAN perturbation theory, at 0 K", "program": "dft", "known_error": "In our tests against measurements, in r²SCAN, electronic permittivities over 5, in transition metals' compounds, were typically 16% too high (12 crystals), and static ones under 20 in those compounds were 13% off (10, mostly measured at room temperature)."}, "notes": ["The indices and the reflectance, at normal incidence, hold well below the gap and above the vibrations, and the polarisability is by Clausius and Mossotti's relation. A single permittivity is a mean over directions, and the single index and the reflectance follow from the mean electronic permittivity. The principal indices are listed lowest first, and the birefringence is their spread.", "Tensors have x along a and y in the plane of a and b, and a Born tensor is that of the atom at its site's listed position, with a row for each direction of the field. An element's sites are numbered in the structure's order.", "The listed frequencies are harmonic, at Γ and transverse, with each degenerate set given once. Stability away from Γ wasn't calculated.", "The values leave out spin–orbit coupling.", "The remaining notes are on the crystal's structure and ground state.", "The gap in r²SCAN is typically 20 to 30% too narrow, by our tests."], "caution": "Some of these results are doubtful; see the notes after them.", "values": {"static_permittivity": 13.7, "electronic_permittivity": 5.39, "ionic_permittivity": 8.32, "refractive_index": 2.32, "principal_refractive_indices": [2.299, 2.324, 2.342], "birefringence": 0.043, "reflectance_below_the_gap": 0.158, "electronic_polarisability_Å3_per_formula_unit": 21.4, "static_permittivity_tensor": [[13.8, -1.0, -0.2], [-1.0, 14.8, 0.7], [-0.2, 0.7, 12.5]], "electronic_permittivity_tensor": [[5.31, -0.04, 0.03], [-0.04, 5.43, 0.06], [0.03, 0.06, 5.42]], "born_charges_e": [{"site": "Ca1", "mean": 2.25, "tensor": [[1.94, 0.28, 0.14], [0.29, 2.4, -0.13], [0.16, -0.06, 2.4]]}, {"site": "Ca2", "mean": 2.19, "tensor": [[2.23, -0.15, 0.07], [-0.11, 2.38, 0.02], [-0.11, -0.05, 1.94]]}, {"site": "Ca3", "mean": 2.29, "tensor": [[2.26, -0.15, 0], [-0.18, 2.36, 0.04], [0.16, 0.15, 2.27]]}, {"site": "Ca4", "mean": 2.34, "tensor": [[2.61, -0.13, -0.23], [-0.15, 2.13, 0.12], [-0.14, 0.1, 2.27]]}, {"site": "Hf", "mean": 2.47, "tensor": [[2.28, -0.02, -0.27], [0.02, 2.43, -0.2], [-0.27, -0.24, 2.69]]}, {"site": "N1", "mean": -2.8, "tensor": [[-3.24, -0.74, -0.2], [-0.75, -2.78, -0.12], [-0.35, -0.26, -2.4]]}, {"site": "N2", "mean": -2.9, "tensor": [[-2.48, 0.39, 0.41], [0.49, -3.36, -0.78], [0.26, -0.57, -2.86]]}, {"site": "N3", "mean": -2.88, "tensor": [[-2.87, 0.71, -0.48], [0.59, -2.79, 0.59], [-0.4, 0.41, -2.98]]}, {"site": "N4", "mean": -2.95, "tensor": [[-2.73, -0.21, 0.55], [-0.2, -2.77, 0.46], [0.68, 0.51, -3.35]]}], "infrared_active_frequencies_cm-1": [120, 157, 164, 173, 188, 196, 212, 218, 238, 246, 257, 276, 299, 309, 321, 336, 345, 358, 419, 452, 514, 541, 581, 708], "permittivity_that_each_adds": [0.69, 0.2, 0.09, 0.1, 0.69, 0.19, 0.34, 0.68, 0.04, 0.19, 0.18, 0.04, 0.2, 0.16, 0.16, 0.77, 0.71, 0.86, 0.1, 0.37, 0.63, 0.52, 0.41, 0.0], "other_optical_frequencies_cm-1": [98, 118, 123, 133, 159, 178, 188, 202, 221, 232, 242, 257, 262, 279, 288, 309, 328, 358, 365, 379, 390, 395, 440, 518, 553, 619, 701], "highest_polar_longitudinal_frequency_cm-1": 710}, "structure": {"cell": {"a": 6.095, "b": 6.099, "c": 9.253, "alpha": 84.8, "beta": 70.78, "gamma": 68.45}, "sites": [["Ca", "2i", 0.0407, 0.2462, 0.4032], ["Ca", "2i", 0.2639, 0.2444, 0.9924], ["Ca", "2i", 0.3099, 0.7311, 0.8075], ["Ca", "2i", 0.4505, 0.2635, 0.5738], ["Hf", "2i", 0.1062, 0.7192, 0.2367], ["N", "2i", 0.0741, 0.4878, 0.802], ["N", "2i", 0.1848, 0.0155, 0.6159], ["N", "2i", 0.3029, 0.5141, 0.3779], ["N", "2i", 0.3061, 0.8459, 0.0477]], "relaxed_in": "r²SCAN", "starting_structure": "a calculated one from the Materials Project"}, "ground_state": {"method": "r²SCAN", "program": "dft", "energy_above_hull_meV_per_atom": 0, "magnetic_order": "none"}, "notes_on_the_results": {"notes": ["The k-mesh may be coarse for the vibrations. It wasn't refined further, since a small error in their forces would change the static permittivity by under 4%.", "Of the 8.32 that the ions add to the mean permittivity, 0.86 comes from the vibration at 358 cm⁻¹ (kinetic energy 88% N), 0.77 from that at 336 cm⁻¹ (83% N and 12% Ca) and 0.71 from that at 345 cm⁻¹ (88% N). The lowest vibration that adds 0.1 or more is at 120 cm⁻¹ (77% Ca and 23% N), and adds 0.69. The polar vibrations' mean frequency, weighted by what each adds and taken over inverse squares, is 236 cm⁻¹.", "The lowest optical vibration's kinetic energy is 54% Hf and 36% Ca, and the highest one's 98% N.", "The structure's symmetry forbids piezoelectricity."]}, "run_times": {"this_property": ["r²SCAN DFPT Γ-point phonons, permittivity and Born charges with their ground state (18 atoms, 60 k-points, further k-points of its own for the field's response): 7 s on one H100 GPU."]}}